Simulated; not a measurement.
{"formula": "Ba6Nb2O11", "space_group": "P1", "property": "Seebeck coefficient against doping and temperature", "of": {"carriers": "holes"}, "method": {"name": "Boltzmann equation at a constant relaxation time, on HSE06's bands with spin–orbit coupling, as our own script fitted them to its levels and r²SCAN's", "program": "The DFT code and BoltzTraP2 26.3.1", "known_error": "In our only tests with gaps over 1 eV in r²SCAN, on three oxides and TiCoSb, whose gaps reach 2.2 eV, it fell short of all 14 measured coefficients, typically by a third. Our checks add no k-points between the lines that a note describes, so a value can occasionally be off by several times what they show, above all where many bands cross near an edge, as in a supercell."}, "notes": ["Each mass is that of one parabolic band with as many holes and the same conductivity or Seebeck coefficient.", "While one sign of carrier conducts, the coefficient depends on how the relaxation time changes with energy, and not on its length. The second set of values has scattering in proportion to the density of states, which in doped crystals missed measurements by more, nearly always falling short, and sometimes had the wrong sign.", "The highest power factor is sought among the dopings of 10¹⁷ to 10²¹ per cm³ that give the coefficient the carriers' own sign, and leave the Fermi level within 0.5 eV of the gap.", "Doping only moves the Fermi level in the static crystal's bands, which is crude at 10²¹ per cm³. Phonon drag and polarons are left out, and whether the crystal can be so doped or so heated isn't calculated.", "The remaining notes are on the crystal's structure and ground state.", "In a wide-gap oxide of Ti, V, Nb, Ta, Mo or W, the gap in r²SCAN is typically 0 to 15% below the measured edge of absorption, by our tests."], "caution": "Some of these results are doubtful; see the notes after them.", "structure": {"cell": {"a": 6.188, "b": 6.196, "c": 20.402, "alpha": 91.09, "beta": 97.44, "gamma": 119.54}, "sites": [["Ba", "1a", 0, 0, 0], ["Ba", "1a", 0.0391, 0.4949, 0.6838], ["Ba", "1a", 0.1097, 0.0774, 0.1837], ["Ba", "1a", 0.1797, 0.0384, 0.3732], ["Ba", "1a", 0.2681, 0.6294, 0.8735], ["Ba", "1a", 0.3885, 0.1807, 0.7159], ["Ba", "1a", 0.4752, 0.7615, 0.2161], ["Ba", "1a", 0.5282, 0.7223, 0.4058], ["Ba", "1a", 0.6174, 0.2939, 0.9053], ["Ba", "1a", 0.659, 0.8078, 0.5894], ["Ba", "1a", 0.7249, 0.3666, 0.0888], ["Ba", "1a", 0.9385, 0.4379, 0.5006], ["Nb", "1a", 0.2952, 0.1173, 0.5447], ["Nb", "1a", 0.3641, 0.6821, 0.0447], ["Nb", "1a", 0.7561, 0.3992, 0.2947], ["Nb", "1a", 0.8281, 0.8347, 0.7946], ["O", "1a", 0.0058, 0.5313, 0.3712], ["O", "1a", 0.0275, 0.4567, 0.9885], ["O", "1a", 0.1259, 0.8378, 0.6024], ["O", "1a", 0.1973, 0.9927, 0.8256], ["O", "1a", 0.1991, 0.7991, 0.1048], ["O", "1a", 0.2346, 0.3456, 0.6014], ["O", "1a", 0.3136, 0.4092, 0.1038], ["O", "1a", 0.3648, 0.8955, 0.4895], ["O", "1a", 0.4165, 0.9578, 0.9868], ["O", "1a", 0.4411, 0.4004, 0.2946], ["O", "1a", 0.4591, 0.6219, 0.7634], ["O", "1a", 0.4641, 0.387, 0.4854], ["O", "1a", 0.5226, 0.5571, 0.985], ["O", "1a", 0.5734, 0.0609, 0.3259], ["O", "1a", 0.6245, 0.2343, 0.6042], ["O", "1a", 0.7032, 0.9018, 0.0988], ["O", "1a", 0.7678, 0.9583, 0.8715], ["O", "1a", 0.8066, 0.2653, 0.2181], ["O", "1a", 0.8288, 0.5202, 0.7948], ["O", "1a", 0.8851, 0.738, 0.2636], ["O", "1a", 0.8872, 0.01, 0.7181], ["O", "1a", 0.9589, -0.0014, 0.4858]], "relaxed_in": "r²SCAN", "starting_structure": "a guess, made by putting other elements into another crystal's structure, and relaxing or resizing it with learned potentials"}, "values": {"net_doping_per_cm3": [1e+18, 1e+19, 1e+20, 1e+21], "seebeck_coefficient_microvolt_per_K": {"300 K": [748, 549, 350, 144], "600 K": [768, 570, 371, 165], "900 K": [794, 595, 396, 195]}, "seebeck_coefficient_with_scattering_by_density_of_states_microvolt_per_K": {"300 K": [750, 552, 354, 160], "600 K": [782, 584, 385, 181], "900 K": [799, 601, 402, 199]}, "seebeck_coefficient_by_axis_microvolt_per_K": {"best conducting": {"300 K": [738, 540, 341, 134], "600 K": [760, 562, 363, 156], "900 K": [785, 587, 388, 186]}, "second": {"300 K": [763, 565, 366, 160], "600 K": [778, 579, 380, 173], "900 K": [798, 600, 401, 199]}, "third": {"300 K": [null, null, null, null], "600 K": [null, null, null, null], "900 K": [null, null, null, null]}}, "conductivity_over_relaxation_time_1e18_per_ohm_m_s": {"300 K": [0.003, 0.03, 0.29, 2.6], "600 K": [0.0018, 0.018, 0.17, 1.5], "900 K": [0.0012, 0.012, 0.12, 1.1]}, "conductivity_over_relaxation_time_by_axis_1e18_per_ohm_m_s": {"best conducting": {"300 K": [0.0055, 0.055, 0.54, 4.6], "600 K": [0.0031, 0.031, 0.3, 2.6], "900 K": [0.002, 0.02, 0.2, 1.7]}, "second": {"300 K": [0.0033, 0.033, 0.33, 3.0], "600 K": [0.0022, 0.022, 0.22, 2.0], "900 K": [0.0015, 0.015, 0.15, 1.4]}, "third": {"300 K": [null, null, null, null], "600 K": [null, null, null, null], "900 K": [null, null, null, null]}}, "fermi_level_below_the_valence_band_top_eV": {"300 K": [-0.18, -0.12, -0.06, 0.0], "600 K": [-0.4, -0.28, -0.16, -0.04], "900 K": [-0.64, -0.46, -0.28, -0.09]}, "conductivity_mass_in_electron_masses": {"300 K": [9.5, 9.5, 9.6, 11], "600 K": [16, 16, 16, 18], "900 K": [23, 23, 24, 26]}, "seebeck_mass_in_electron_masses": {"300 K": [7.2, 7.1, 7.0, 5.8], "600 K": [4.2, 4.2, 4.1, 3.5], "900 K": [3.4, 3.4, 3.4, 3.1]}, "highest_power_factor_over_relaxation_time_1e10_W_per_m_K2_s": {"300 K": 6.0, "600 K": 4.4, "900 K": 4.0}, "doping_at_that_power_factor_per_cm3": {"300 K": 6e+20, "600 K": 7e+20, "900 K": 9e+20}, "seebeck_coefficient_at_that_power_factor_microvolt_per_K": {"300 K": 198, "600 K": 204, "900 K": 202}, "gap_of_these_bands_eV": 4.9}, "ground_state": {"method": "r²SCAN", "program": "dft", "energy_above_hull_meV_per_atom": 0, "magnetic_order": "none"}, "notes_on_the_results": {"notes": ["The holes are so heavy that they may hop rather than move in bands, which the calculation assumes.", "The bands are r²SCAN's, corrected by a fit to HSE06's own levels at 35 k-points. Near the edges the fit misses a point that is left out of it by about 2 meV, on average.", "The bands have a gap of 4.90 eV, against a gap of 3.91 eV in r²SCAN with spin–orbit coupling.", "The sums count the calculated bands' states within 1.2 eV of the band edges, with BoltzTraP2's limit on the Fermi function's argument (fd._FD_XMAX) set to 60. For the second set, our script finds the mean squared velocity at each energy in bins of 0.005 meV, on up to eight randomly shifted k-meshes.", "BoltzTraP2 interpolated the bands from 1,060 k-points that symmetry leaves distinct, and misses further points near the edges by about 1 meV. The crystal's lattice planes lie up to 20.1 Å apart, so each k-point near a band edge was put on a line of 16 across the zone, at right angles to those planes. As a check, the sums were repeated with lines of half as many, and with a Fourier series that is smoother from one line to the next, each time with other random shifts. That changes the given tables of Seebeck coefficients and conductivities by 5% or less, with a coefficient's size taken as at least 86 μV/K and at most 500. Any that it changes by over 5%, or doesn't give, is null, as is an axis's coefficient wherever its conductivity is. So is any mass or power factor that rests on one, or itself changes by over 10%, or whose best doping isn't settled. The values along an axis are null wherever it conducts under 2% as well as the best, since the fit's errors of a few meV can exceed the bands' own dispersion along it.", "The values without an axis are for grains of all orientations side by side. In so low a symmetry the axes are the conductivity's principal ones, which are found anew at each doping and temperature. It can conduct under 5% as well along the third as it does at best, so the coefficient there is of little use."]}, "run_times": {"this_property": ["r²SCAN+SOC single point with band energies, 5 runs (38 atoms, 16 k-points): from 77 s (bands at 20 k-points) to 3.7 min (bands at 44 k-points) on 16 vCPUs, summing to 13 min.", "Gaussian-process model of a hybrid's correction to the bands, 3 runs: 2 to 3 s each on 4 vCPUs (AMD EPYC), summing to 7 s.", "HSE06+SOC single point with band energies, 5 runs (38 atoms, 9 k-points, bands at 6 k-points, light settings): 6.2 to 24 min each on 32 vCPUs (Intel Xeon), summing to 57 min.", "r²SCAN+SOC single point with band energies, 20 runs (38 atoms, 16 k-points): from 3.3 min to 31 min (both of those: bands at 48 k-points) on 16 vCPUs (Intel Xeon), summing to 2.3 h.", "BoltzTraP2, band interpolation and Boltzmann transport, 3 runs (38 atoms, 84 bands): from 84 s (532 irreducible k-points) to 3.5 min (1,060 irreducible k-points) on 4 vCPUs, summing to 8.2 min.", "Together these used 72 vCPU-hours."]}}